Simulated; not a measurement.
{"formula": "Bi3ScS6", "space_group": "R-3", "property": "surface energy and band edges", "of": {"face": "(1 0 -1 1)", "terminations": ["S, with Bi at 0.46 Å beneath it as cut", "S, with Bi at 0.14 Å and S at 0.36 Å beneath it as cut"]}, "method": {"name": "r²SCAN+rVV10 on a slab", "program": "dft"}, "notes": ["The cut breaks 9.3 Bi–S (2.67 to 2.99 Å) and 1.5 Sc–S (2.57 Å) bonds per nm², for the two new faces together.", "The slab's two sides differ, so its energy and stress are their means, and any pair of numbers is in the order of the terminations.", "The slab is bare and stoichiometric. A learned potential (PET-OMat) chose its cut.", "The values leave out spin–orbit coupling.", "The remaining notes are on the crystal's structure and ground state.", "Without spin–orbit coupling, the gap in r²SCAN+rVV10 of a compound of Pb, Bi or Po can be far wider than the real one, as it is in PbTe and Bi₂Te₃.", "With spin–orbit coupling a gap in r²SCAN+rVV10 is usually too narrow, so it needn't be nearer the real one than the gap without."], "caution": "Some of these results are doubtful; see the notes after them.", "values": {"mean_surface_energy_J_per_m2": null, "ionisation_energy_eV": null, "electron_affinity_eV": null}, "structure": {"cell": {"a": 11.742, "c": 13.084}, "sites": [["Bi", "18f", 0.0562, 0.2656, 0.1986], ["Sc", "3a", 0, 0, 0], ["Sc", "3b", 0, 0, 0.5], ["S", "18f", 0.0297, 0.1985, 0.3957], ["S", "18f", 0.0323, 0.1896, 0.8828]], "relaxed_in": "r²SCAN+rVV10", "starting_structure": "a calculated one from the Alexandria database", "slab": {"atoms": 60, "thickness_A": 24.1, "surface_cell": {"a": 8.06, "b": 8.06, "gamma": 93.5}}}, "ground_state": {"method": "r²SCAN+rVV10", "program": "dft", "energy_above_hull_meV_per_atom": 62, "magnetic_order": "none"}, "notes_on_the_results": {"notes": ["As cut, the slab has an electric field inside, from a polar cut or from charge that passes between its sides, and it wasn't relaxed. Another termination of this face needn't have one. Such a field tilts a slab's levels, and makes its energy depend on its thickness. So its figures are unreliable, and none is given as a value."], "on_the_method": {"known_error": "None applies, since it gives no value."}}, "run_times": {"this_property": ["The learned potential PET-OMat, first guess at the structure, which DFT may not use (20 atoms): 7 s on 4 vCPUs (Intel Xeon).", "The learned potential PET-OMat, screening and relaxations of candidate slabs, 4 runs (at most 128 atoms): from 99 s (1 face) to 9.6 min (14 faces) on 16 vCPUs, summing to 15 min.", "r²SCAN+rVV10 relaxation in a fixed cell (40 atoms, 4 k-points, cell with vacuum, 6 steps): 98 s on 4 vCPUs (Intel Xeon 6975P-C).", "r²SCAN+rVV10 relaxation in a fixed cell, 7 runs (cell with vacuum): from 58 s (60 atoms, 4 k-points, 6 steps) to 5.0 min (160 atoms, 2 k-points, 9 steps) on 16 vCPUs (AMD EPYC), summing to 18 min.", "r²SCAN+rVV10 single point, 4 runs: from 9 s (20 atoms, 30 k-points) to 24 s (40 atoms, 6 k-points, cell with vacuum) on 4 vCPUs, summing to 64 s.", "r²SCAN+rVV10 single point, 16 runs: from 16 s (40 atoms, 4 k-points, cell with vacuum) to 4.1 min (160 atoms, 4 k-points, cell with vacuum) on 16 vCPUs (AMD EPYC), summing to 25 min.", "r²SCAN+rVV10 single point with band energies, 4 runs (cell with vacuum): from 63 s (60 atoms, 6 k-points, bands at 17 k-points) to 5.7 min (160 atoms, 4 k-points, bands at 10 k-points) on 16 vCPUs (AMD EPYC), summing to 16 min.", "r²SCAN+rVV10 single point with band energies (20 atoms, 3×3×3 k-mesh, bands at 1 k-point): 11 s on 4 vCPUs (AMD EPYC).", "HSE06 single point with band energies (20 atoms, 3×3×3 k-mesh, bands at 3 k-points): 39 s on 16 vCPUs (AMD EPYC).", "HSE06 single point (40 atoms, 4 k-points, cell with vacuum): 14 min on 16 vCPUs (AMD EPYC).", "HSE06 single point, 2 runs (100 atoms, cell with vacuum): 9.9 min (1 k-point) and 2.6 h (2 k-points) on 32 vCPUs.", "Together these used 113 vCPU-hours.", "These runs were for 6 cuts of its faces together."]}}